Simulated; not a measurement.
{"formula": "BiInSn2Te4", "space_group": "I-4m2", "property": "optical response and colour of a metal", "method": {"name": "r²SCAN+rVV10", "program": "dft", "known_error": "In our tests on 21 metals, its reflectance near 633 nm missed the measured one by 4 percentage points in the median, but by 19 to 28 in copper, TiN and AuAl₂, and in an earlier test by 38 in VN."}, "notes": ["The spectrum is that of independent particles, without local fields or spin–orbit coupling. The free electrons' damping isn't calculated, but taken as 0.1 eV. The transitions between bands are smeared by 0.1 eV, and their lifetimes, which would smooth peaks and dips, are left out.", "A reflectance is a flat surface's at normal incidence, and the colour is that of its mirror reflection in daylight. They and ε are means over polarisations. The film is free-standing and has that mean ε, and the sunlight is AM1.5G. The sphere is far smaller than the wavelength, and a value for a range is a mean over photon energy.", "The lowest plasmon is taken as the first energy at which ε₁ rises through zero with an ε₂ under 2, or under 5 if that zero is sharp. The strongest peak of energy loss can lie far higher. Over 8 eV ε₁ often grazes zero, so the plasmon can be many eV wide, and another zero could have counted. Its energy hasn't been tested against measurement."], "values": {"unscreened_plasma_energy_of_free_electrons_eV": 2.55, "least_unscreened_plasma_energy_over_polarisations_eV": 2.2, "polarisation_of_plasmon_and_onset": "across c", "lowest_plasmon_eV": 14.58, "interband_onset_eV": null, "reflectance_percent": {"450 nm": 70, "550 nm": 68, "633 nm": 68, "650 nm": 68}, "permittivity_at_633_nm": {"ε1": -12, "ε2": 32}, "interband_ε2": {"0.5 eV": 92, "0.75 eV": 66, "1 eV": 54, "1.25 eV": 52, "1.5 eV": 45, "2 eV": 31, "3 eV": 13, "5 eV": 2.6}, "plasmonic_quality_−ε1/ε2_at_633_nm": 0.38, "colour_CIELAB": {"L*": 86, "a*": 1, "b*": -1, "C*": 2}, "sunlight_absorbed_by_an_opaque_piece_percent": 31, "daylight_through_a_10_nm_film_percent": 14, "width_of_hyperbolic_range_eV": 0.0, "absorption_of_a_small_sphere_in_water_um2_per_um3": {"400 to 700 nm": 10, "700 to 1350 nm": 3.0}, "mean_interband_ε2_from_800_to_2500_nm": 59}, "structure": {"cell": {"a": 6.342, "c": 12.64}, "sites": [["Bi", "2a", 0, 0, 0], ["In", "2c", 0, 0.5, 0.25], ["Sn", "2b", 0, 0, 0.5], ["Sn", "2d", 0, 0.5, 0.75], ["Te", "4e", 0, 0, 0.2499], ["Te", "4f", 0, 0.5, 0.5009]], "relaxed_in": "r²SCAN+rVV10", "starting_structure": "a calculated one from the Alexandria database"}, "ground_state": {"method": "r²SCAN+rVV10", "program": "dft", "energy_above_hull_meV_per_atom": 48, "magnetic_order": "none"}, "notes_on_the_results": {"notes": ["The free electrons' plasma energy is 2.55 eV (2.7 across c and 2.2 along c). The plasmon is given for light polarised across c, where the crystal conducts best. That polarisation's ε₁ first rises through zero at 0.21 eV, but with an ε₂ of 190 that is too damped to count as a plasmon. The lowest zero that is sharp, or has little loss, is the plasmon at 14.58 eV.", "Up to 8 eV, the mean ε₂ of the transitions between bands has a local peak of 5.5 at 6.9 eV. For light polarised across c, the ε₂ of the transitions between bands is already over 1 at 0.3 eV, the lowest energy that is looked at, so no onset is given. A clear window, in which it stays under 1 just above the plasmon, is looked for only where the plasmon lies under 5 eV.", "At 633 nm, depending on the polarisation, it reflects 69% across c and 67% along c, a contrast of 2 points.", "Between 0.5 and 5 eV, a small sphere of it in water absorbs with its most prominent peak at 4.87 eV, where its cross-section for each volume is 191 μm² per μm³ and ε is −3.2 + 2.4i. The sphere's plasmon needs ε₁ near −3.5 and a small ε₂.", "From 0.51 eV to 0.92 eV, ε₁ is negative for one polarisation and positive for another, and that is the widest of several such stretches. But to count as hyperbolic it has to be larger in size than ε₂ in both, and no such range is 0.05 eV wide. Within that stretch it comes nearest at 0.76 eV, where ε is −14 + 69i across c and 44 + 61i along c.", "The remaining notes are on the crystal's structure and ground state.", "Spin–orbit coupling takes the ground state's density of states at the Fermi level from 0.21 to 0.07 per eV per atom."]}, "run_times": {"this_property": ["r²SCAN+rVV10 single point with independent-particle optics (8 atoms, 245 k-points, 130 bands, k·p interpolation between the k-points): 93 s on 4 vCPUs (AMD EPYC)."]}}